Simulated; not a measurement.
{"reaction": "Ni(PF3)2 → Ni(PF3) + PF3", "what": "Loss of PF3 from bis(trifluorophosphine)nickel as a neutral molecule, in the gas", "ligands": {"PF3": "trifluorophosphine"}, "about": "Each species is calculated as one uncharged molecule in vacuum, in its lowest form found, whatever its form in a real solid, liquid or vapour. Molecules are chosen to fill series, and some have never been made.", "series": ["Loss of PF3 from M(PF3)2 as a neutral molecule, in the gas", "Loss of L from NiL2 as a neutral molecule, in the gas", "Loss of PF3 from Ni(PF3)ₙ as a neutral molecule, in the gas"], "method": {"program": "The DFT code, in Gaussian basis sets, with all electrons and scalar relativity (X2C).", "structures": "Shapes, conformers and spins were searched with the learned potential OrbMol-v2. The lowest few of each spin were then relaxed in PBE0-D3(BJ), which also gave the harmonic vibrations. That used x2c-TZVPPall on C and H, and the energies' basis on other atoms.", "energies": "Single points on those structures, each with a search for lower electronic states, in x2c-TZVPPall (quadruple zeta from K on) with added diffuse functions, and with no counterpoise correction. Open shells are unrestricted, and so is a singlet where that lowers it. Each species has the spin that is lowest in ωB97M-V, which is the main method. ωB97M(2) is a double hybrid. Its second-order term can fail badly for a partly filled d shell, above all in the first row.", "CCSD(T)": "On restricted Hartree–Fock orbitals, in x2c-TZVPPall, plus MP2's change on going to x2c-QZVPPall with added diffuse functions. Hf to Hg instead have cc-pwCVTZ-PP and cc-pwCVQZ-PP, with core potentials. The valence is correlated, with any shells just under it, and the rest is frozen. It isn't extrapolated to a complete basis.", "thermal_terms": "An ideal gas at 1 bar, of rigid rotors with PBE0-D3(BJ)'s unscaled harmonic vibrations. The entropy of modes under about 100 cm⁻¹ is damped by Grimme's formula. Only one conformer counts, so entropies and free energies of floppy molecules are rough. All the methods share these terms, and the spin–orbit shift.", "charges_and_bond_orders": "Intrinsic charges and spin populations come from the DFT code's own form of intrinsic atomic orbitals, and bond orders are Wiberg–Mayer indices in similar orbitals.", "spin_orbit_coupling": "Only degenerate radicals' first-order lowering is counted, from their PBE0 orbitals, or for a free atom from the DFT code's built-in PBE atom."}, "check_against_measurements": "On 25 measured binding enthalpies of neutral ligands (mostly CO on transition metals, and amines and ethers on group 13), ωB97M-V is off by a mean of 13 kJ/mol (12%), and misses the marks that were set beforehand. Its changes between like molecules are 52% off, and 23 of the 27 clear ones have the right sign. The other methods' mean errors are PBE0-D3(BJ) 14% (a miss), r²SCAN-D4 17% (a miss), ωB97M(2) 27% (a miss), CCSD(T) 9.9% on 18. CCSD(T)'s leaves out 2 cases with a free Cu atom or opposed spins, withheld by a rule made after this check showed that such values can be far off.", "check_of_the_search": "Of 139 random reactions that were searched again, with 2.5 times the effort and other random starts, 0 of 263 species and 2 of 32 saddles came out over 4 kJ/mol lower. The largest fall in a barrier was 41 kJ/mol (13%). The reaction enthalpies moved by a mean of 0.1 kJ/mol (0.04%). That leaves out 1 whose repeat hadn't ended.", "products_less_reactants": {"enthalpy_at_298_K_kJ_per_mol": {"ωB97M-V": 146.0, "PBE0-D3(BJ)": 160.6, "r²SCAN-D4": 185.2, "ωB97M(2)": 178.0, "CCSD(T)": 152.9}, "agreement": "The 5 values agree on its sign. They span 39 kJ/mol, or 27% of ωB97M-V's.", "its_parts_kJ_per_mol": {"ωB97M-V electronic energy": 152.0, "spin–orbit shift": 0.0, "PBE0-D3(BJ) zero-point energy": -4.5, "heating to 298 K": -1.6}, "PBE0-D3(BJ)_entropy_at_298_K_J_per_mol_K": 147, "ωB97M-V_Gibbs_energy_at_1_bar_kJ_per_mol": {"298 K": 102, "500 K": 70, "700 K": 38}, "D3(BJ)_dispersion's_part_of_PBE0's_value_kJ_per_mol": 8.6}, "the_broken_bond_in_PBE0-D3(BJ)": {"ligand": "PF3", "distances_Å": {"Ni–P": 2.036}, "bond_order": 0.75, "relaxed_force_constant_N_per_m": 209, "ligand's_intrinsic_charge_e": 0.01, "ligand's_Bader_charge_e": -0.03, "electronic_energy_to_part_the_unrelaxed_fragments_kJ_per_mol": 180, "their_relaxation_afterwards_kJ_per_mol": {"the rest": -13, "the ligand": 0}}, "ceilings_on_the_rate": {"method": "A rough ceiling, as no path was searched: the equilibrium constant, times the rate at which the two products would rejoin if every collision of hard spheres 5 Å across did so, and at most kT/h. A barrier to rejoining, a change of spin or the need to line up makes the real rate lower, perhaps by powers of ten. It's the forward rate alone, in the high-pressure limit, so a small molecule at a reactor's pressure can be far slower, and a surface far faster. The rates aren't checked against measurements, and an error of 10 kJ/mol changes one 8-fold at 300 °C. The methods share their entropies, whose error can be tenfold too, and isn't in the spread.", "200 °C": {"log10_of_the_rate_per_s": {"ωB97M-V": 1.5, "PBE0-D3(BJ)": -0.1, "r²SCAN-D4": -2.8, "ωB97M(2)": -2.0, "CCSD(T)": 0.8}, "spread_across_methods_in_powers_of_ten": 4.3, "in_ωB97M-V": {"set_by": "the products' parting", "ΔH_kJ_per_mol": 143, "log10_of_the_prefactor_of_exp(−ΔH/RT)_per_s": 17.4}}, "300 °C": {"log10_of_the_rate_per_s": {"ωB97M-V": 4.4, "PBE0-D3(BJ)": 3.1, "r²SCAN-D4": 0.8, "ωB97M(2)": 1.5, "CCSD(T)": 3.8}, "spread_across_methods_in_powers_of_ten": 3.6, "in_ωB97M-V": {"set_by": "the products' parting", "ΔH_kJ_per_mol": 142, "log10_of_the_prefactor_of_exp(−ΔH/RT)_per_s": 17.3}}, "400 °C": {"log10_of_the_rate_per_s": {"ωB97M-V": 6.4, "PBE0-D3(BJ)": 5.2, "r²SCAN-D4": 3.3, "ωB97M(2)": 3.9, "CCSD(T)": 5.8}, "spread_across_methods_in_powers_of_ten": 3.0, "in_ωB97M-V": {"set_by": "the products' parting", "ΔH_kJ_per_mol": 140, "log10_of_the_prefactor_of_exp(−ΔH/RT)_per_s": 17.3}}}, "species": [{"species": "Ni(PF3)2", "name": "bis(trifluorophosphine)nickel", "formula": "F6NiP2", "spin": "singlet", "starts_relaxed": {"by the learned potential": 16, "by DFT, until clearly higher": 3}, "in_PBE0-D3(BJ)": {"bonds_to_the_centre": [{"ligand": "PF3", "count": 2, "distances_Å": {"Ni–P": 2.036}, "bond_order": 0.75, "relaxed_force_constant_N_per_m": 209, "ligand's_intrinsic_charge_e": 0.01}], "angles_degrees": {"P–Ni–P": [132]}, "centre's_charge_e": {"intrinsic": -0.03, "Bader": 0.06}, "dipole_moment_D": 1.82, "highest_filled_level_eV": -6.92, "orbital_gap_eV": 4.81, "zero_point_energy_kJ_per_mol": 54.5, "entropy_at_298_K_J_per_mol_K": 440, "strongest_harmonic_infrared_bands_[cm⁻¹,km/mol]": [[500, 300], [850, 969], [869, 171], [886, 265], [927, 155]], "atoms_Å": "Ni 0.000 0.000 0.000; F 1.304 -1.323 -2.432; P 1.062 0.054 -1.736; F 0.717 0.873 -3.028; F 2.552 0.506 -1.607; F 1.724 -0.708 2.422; P 0.332 -0.967 1.760; F -0.529 -0.871 3.068; F 0.405 -2.526 1.682"}}, {"species": "Ni(PF3)", "name": "(trifluorophosphine)nickel", "formula": "F3NiP", "spin": "singlet", "spins_tried": ["singlet", "triplet"], "starts_relaxed": {"by the learned potential": 66, "by DFT, until clearly higher": 10}, "in_PBE0-D3(BJ)": {"bonds_to_the_centre": [{"ligand": "PF3", "count": 1, "distances_Å": {"Ni–P": 1.927}, "bond_order": 1.16, "relaxed_force_constant_N_per_m": 345, "ligand's_intrinsic_charge_e": 0.08}], "centre's_charge_e": {"intrinsic": -0.08, "Bader": -0.01}, "dipole_moment_D": 3.6, "highest_filled_level_eV": -6.07, "orbital_gap_eV": 4.05, "zero_point_energy_kJ_per_mol": 27.6, "entropy_at_298_K_J_per_mol_K": 314, "strongest_harmonic_infrared_bands_[cm⁻¹,km/mol]": [[349, 12], [361, 3], [558, 53], [854, 242], [894, 457]], "atoms_Å": "Ni 0.000 0.000 0.000; F -2.605 1.446 0.593; P -1.907 0.243 -0.137; F -2.885 -0.876 0.368; F -2.578 0.460 -1.539"}}, {"species": "PF3", "name": "phosphorus trifluoride", "formula": "F3P", "smiles": "FP(F)F", "spin": "singlet"}], "run_times": ["search over shapes, conformers and spins, with the learned potential OrbMol-v2, 3 runs (4 to 9 atoms): 13 to 39 s each on 4 vCPUs (AMD EPYC).", "PBE0-D3(BJ) relaxations and vibrations, in the DFT code (9 atoms): 565 s on 8 vCPUs (AMD EPYC).", "single points in four functionals, with PBE0's charges and bond orders, in the DFT code (9 atoms): 209 s on 8 vCPUs (Intel Xeon).", "PBE0-D3(BJ) relaxations and vibrations, in the DFT code, 2 runs (4 to 5 atoms): 23 to 2,021 s each on 4 vCPUs (AMD EPYC).", "single points in four functionals, with PBE0's charges and bond orders, in the DFT code, 2 runs (4 to 5 atoms): 13 to 232 s each on 4 vCPUs (AMD EPYC).", "CCSD(T) in a triple-zeta basis, and MP2 in a quadruple-zeta one, in the DFT code (9 atoms): 326 s on 16 vCPUs (AMD EPYC).", "CCSD(T) in a triple-zeta basis, and MP2 in a quadruple-zeta one, in the DFT code (5 atoms): 54 s on 8 vCPUs (AMD EPYC).", "CCSD(T) in a triple-zeta basis, and MP2 in a quadruple-zeta one, in the DFT code (4 atoms): 8 s on 4 vCPUs (AMD EPYC).", "PBE0-D3(BJ) single points of the two unrelaxed fragments, in the DFT code (5 atoms): 29 s on 4 vCPUs (AMD EPYC)."]}